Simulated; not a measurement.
{"formula": "CoPdO3", "space_group": "R-3", "property": "band gap", "method": {"name": "HSE06, without phonons or spin–orbit coupling", "program": "dft", "known_error": "In our tests on 44 magnetic insulators of 3d metals, HSE06 missed the measured gap, mostly an edge of absorption, by 0.7 eV on average, and was usually too wide."}, "notes": ["Whether the gap is direct is judged in the zone of the magnetic cell, which is twice as large as the crystal's primitive cell and folds its bands.", "The remaining notes are on the crystal's structure and ground state.", "r²SCAN+U can choose the wrong magnetic order, or give one to a crystal that really has none."], "values": {"band_gap_eV": 2.28, "gap_type": "direct", "least_direct_gap_eV": 2.28, "sizes_of_the_largest_moments_within_atomic_spheres_μB": {"Co": 2.57}}, "structure": {"cell": {"a": 5.141, "c": 13.786}, "sites": [["Co", "6c", 0, 0, 0.1395], ["Pd", "6c", 0, 0, 0.3418], ["O", "18f", 0.0103, 0.3106, 0.2514]], "relaxed_in": "r²SCAN+U (U = 2.3 eV on Co)", "starting_structure": "a calculated one from the Open Quantum Materials Database"}, "ground_state": {"method": "r²SCAN+U", "program": "dft", "energy_above_hull_meV_per_atom": 48, "band_gap_eV": 1.36, "magnetic_order": "antiferromagnetic"}, "run_times": {"this_property": ["HSE06 single point with band energies (20 atoms, 32 k-points, bands at 3 k-points, spin-polarised): 53 s on 16 vCPUs (AMD EPYC)."]}}